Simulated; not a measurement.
{"formula": "La6Sb2PSe3", "space_group": "C2/m", "property": "Mössbauer parameters", "of": {"nucleus": "121Sb"}, "method": {"name": "r²SCAN+rVV10", "program": "dft", "known_error": "In our tests its isomer shifts missed 16 measured ones by 0.5 mm/s on average, and its quadrupole couplings missed 83 measured ones of various elements, three of them Sb's, by 10% in the median."}, "notes": ["The parameters are for atoms at rest. Velocities are for the γ ray of 37.13 keV. The coupling is eQVzz, for the ground level's tabulated quadrupole moment Q of −543 mb (Stone, IAEA, INDC(NDS)-0833, 2021).", "The isomer shift is against InSb, from the density at the nucleus by a straight line that is fitted to the measured shifts of 16 sites. In our tests that line put InSb itself at +0.47 mm/s, and not at zero. How well it ranks similar crystals hasn't been tested.", "Spin–orbit coupling is left out, which can move the gradients at and beside Sb. In our tests it moved some heavy elements' by next to nothing, and Bi's in Bi₂Se₃ by over half."], "caution": "Some of these results are doubtful; see the notes after them.", "values": {"sites": {"Sb": {"isomer_shift_mm_per_s": 1.16, "quadrupole_coupling_mm_per_s": -0.62, "Vzz_1e21_V_per_m2": 1.41, "asymmetry": 0.13, "Vzz_axis": "at 54° to its shortest bond (to La)"}}}, "structure": {"cell": {"a": 19.174, "b": 4.403, "c": 8.828, "beta": 102.9}, "sites": [["La", "4i", 0.1603, 0, 0.0733], ["La", "4i", 0.1632, 0, 0.5903], ["La", "4i", 0.4972, 0, 0.2331], ["Sb", "4i", 0.3335, 0, 0.6658], ["P", "2a", 0, 0, 0], ["Se", "2c", 0, 0, 0.5], ["Se", "4i", 0.3311, 0, 0.1646]], "relaxed_in": "r²SCAN+rVV10", "starting_structure": "a calculated one from the Alexandria database"}, "ground_state": {"method": "r²SCAN+rVV10", "program": "dft", "energy_above_hull_meV_per_atom": 25, "magnetic_order": "none"}, "notes_on_the_results": {"notes": ["At Sb, a coarser mesh of k-points changes the quadrupole coupling by 0.07 mm/s.", "By Löwdin's projections, Sb's valence shell holds 1.50 s and 3.86 p electrons, of which the p orbital along the axis of Vzz holds 1.29 electrons, and the two across it 1.28 each on average. These counts move charge from anions to cations, so they compare only between sites with like neighbours, and to about 0.03 electron. In our tests an imbalance of under 0.2 electron followed the gradient poorly. In a few test crystals an s electron was worth about −19 mm/s of shift, and a p electron +1."]}, "run_times": {"this_property": ["r²SCAN+rVV10 single point with electric field gradients, 2 runs (12 atoms): 22 s (288 k-points) and 33 s (600 k-points) on 16 vCPUs (AMD EPYC).", "r²SCAN+rVV10 single point (12 atoms, 288 k-points): 31 s on 16 vCPUs (AMD EPYC).", "Together these used 23 vCPU-minutes."]}}